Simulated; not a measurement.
{"formula": "Sc6CoRh2", "space_group": "Fmmm", "property": "magnetic ground state among collinear orders", "method": {"name": "r²SCAN", "program": "dft", "known_error": "On metals of V to Ni other than oxides and halides in our tests, it told rightly whether a magnet has a net moment or is an antiferromagnet in 82 of 96, made strong magnets' net moments 14% too large on average, and gave moments to 13 of 22 that have no magnetic order. Its competing phases and elements may have used any of our builds. Put on one zero, their energies agreed within 0.13 meV per atom in nine of ten, but about one magnetic run in fifty ended in another state."}, "notes": ["The moments are spins alone, and a site's is that within a sphere whose radius is about 0.4 of its atom's shortest bond.", "A label such as Sc1 counts that element's sites, in the structure's order.", "The polarisation is averaged over about 0.1 eV.", "Moments that are too large can reverse the polarisation's sign, as they do in iron.", "r²SCAN puts the magnetic metals Cr, Fe and Co too low in energy beside many of their compounds, so one that has been made can seem unstable, most of all where that element is among its competing phases.", "In our tests r²SCAN made most magnetic metals' net moments too large, a few by over half. A weak moment can be several times too large, and even a large one may not be real."], "caution": "Some of these results are doubtful; see the notes after them.", "values": {"magnetic_order": "ferromagnetic", "kind_of_order_is_decided_in_this_method": true, "net_moment_μB_per_formula_unit": 3.14, "magnetisation_T": 0.21, "site_moments_μB": {"Sc1": 0.07, "Sc2": 0.1, "Co": 1.51, "Rh": 0.32}, "spin_polarisation_at_fermi_level_percent": 78, "list_of_orders": [{"order": "parallel spins", "energy_meV_per_magnetic_atom": 0}, {"order": "spins opposed in none of the Co–Co pairs at 4.57 Å, none at 6.05 Å and half at 7.24 Å", "energy_meV_per_magnetic_atom": 85}, {"order": "spins opposed in all of the Co–Co pairs at 4.57 Å, half at 6.05 Å and half at 7.24 Å", "energy_meV_per_magnetic_atom": 160}, {"order": "spins opposed in none of the Co–Co pairs at 4.57 Å, none at 6.05 Å and all at 7.24 Å", "energy_meV_per_magnetic_atom": 176}]}, "structure": {"cell": {"a": 4.57, "b": 11.202, "c": 13.731}, "sites": [["Sc", "8h", 0, 0.3614, 0], ["Sc", "16m", 0, 0.1385, 0.1655], ["Co", "4a", 0, 0, 0], ["Rh", "8i", 0, 0, 0.3334]], "relaxed_in": "r²SCAN", "starting_structure": "a calculated one from the Alexandria database"}, "ground_state": {"method": "r²SCAN", "program": "dft", "energy_above_hull_meV_per_atom": 45}, "notes_on_the_results": {"notes": ["By their coarse meshes of k-points, the list's energies can be several meV off.", "This is the lowest state found from eight collinear starts. The list's distances and energies, per Co, are from rougher runs with fewer k-points, on the structure relaxed from parallel spins. With the two compared states relaxed and with the full k-points, the best other state of short period (spins opposed in none of the pairs at 4.57 Å, all at 6.05 Å and none at 7.24 Å) lies 102 meV per Co higher. An order that turns over less often, as with two layers up and two down, or unevenly, as with one spin in four, lies closer to parallel spins, at +73 meV per Co with the full k-points, but isn't counted as the best other state. The list leaves out further states, from +202 up.", "The best other state, which lay at +202 meV per Co in the rougher runs, has relaxed into a structure that differs from the ground state's by a strain of up to 4.8% and shifts of up to 0.05 Å. A start with parallel spins that is relaxed from there reaches no clearly lower form."]}}